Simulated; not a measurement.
{"material": "amorphous P₀.₈La₀.₂O₂.₃ on monolayer MoS₂", "family": "amorphous insulators on monolayer channels", "design": {"channel": "MoS2", "host": "P", "guest": "La", "share": 0.2, "nitrogen": 0}, "what": "one periodic stack of amorphous P₀.₈La₀.₂O₂.₃ and monolayer MoS₂, with two interfaces", "formula": "La7Mo12H8O87P29S24", "method": "A stack is periodic, with one perfect trigonal prismatic sheet of 12 formula units between the two faces of a film of the insulator. The film was melted and quenched alone by the learned potential PET-MAD, with every mass set to 25 u, and four hydrogens on each face, which extra anions balance (two H₂O in an oxide). Restraints kept it within 21 Å, the anions apart, and each hydrogen on an anion near its face. That potential, with D3's dispersion, laid the sheet on the film and set the stack's height. Then r²SCAN+rVV10 relaxed its atoms for up to about eight steps at Γ, and r²SCAN at one other k-point lined up the sheet and the film's middle by the potentials at their atoms. The insulator's edges are medians over 6 cells of the glass alone, which PET-MAD quenched and r²SCAN relaxed. They are from PBE0 with 1/ε∞ of exact exchange, in one snapshot of PET-MAD's zero-point and 300 K vibrations. The sheet is cut from the 2H crystal, as r²SCAN+rVV10 relaxes that. Its edges are the free sheet's in HSE06, each moved as spin–orbit coupling moves r²SCAN's. The code is our DFT code, but for the crystal, the spin–orbit shifts and the glass's ε∞, which are VASP's.", "check_against_measurements": {"summary": "This method failed its check, against 20 barriers for holes by photoemission on MoS₂ and WS₂ of one or more layers. A change of insulator was 1.31 eV off (root mean square), where 0.5 was allowed and predicting no change gives 1.28. The values were 1.0 eV off, and the worst, one each of TiO₂ and ZnO, 2.5 eV. Three changes of channel on silica were 0.95 eV off, against 0.57. Six conduction edges by internal photoemission were from 0.4 eV too low to 1.4 eV too high. These figures are from before hydrogen was tethered to the anions in the melt. The channel's gap, which the barrier for electrons subtracts, is unchecked, as are the density, the permittivity and the bonds.", "properties": {}}, "caveats": ["The barriers rest on the dipoles of the film's faces, which the potential and the assumed amount of hydrogen set, and the standard errors leave that out. The potential feels no long-range field, and nothing keeps a film unpolarised. So a stack's barriers are for the film's middle, between faces whose own can differ by 2 eV. An insulator that is grown on a sheet may meet it quite differently, and its screening of the sheet's gap isn't included.", "A stack has a gap if r²SCAN gives it over 0.3 eV at its one k-point. The others are averaged in, and the mean is unsound if they are the majority.", "By our own rule, a cell is partly crystallised if its cations' strongest Bragg peak is over half a perfect crystal's. Glassy ones have 0.15 to 0.4 of it, and some lie between.", "The hybrid's gaps of these glasses can miss those of real films by about 2 eV either way. Silica's is 9.9 eV against a measured 8.9 (Afanas'ev and Stesmans, 2000).", "The quick quench leaves defects in some films, such as molecules of water, or silicon with under four anions."], "this_stack": {"electron_barrier_ev": 4.971, "hole_barrier_ev": 1.972, "r2scan_gap_at_one_k_point_ev": 0.033}, "mean_of_all_stacks": {"electron_barrier_ev": 3.267, "hole_barrier_ev": 3.674, "percent_with_a_gap": 68.75}, "partly_crystallised": false, "strongest_bragg_peak_of_the_cations": 0.27, "closest_pair_across_without_hydrogen": {"atoms": "S–O", "angstrom": 2.92}, "hydrogens_on_no_anion": 0, "oxygens_with_two_or_more_hydrogens": 0, "quench_ps": 14.7, "structure_from_learned_potential": {"lattice_angstrom": [[11.0, 0.0, 0.0], [-5.5, 9.526, 0.0], [0.0, 0.0, 27.856]], "sites_fractional": [["Mo", 0.1624, 0.6606, 0.0553], ["S", 0.8282, 0.3274, 0.0004], ["S", 0.8294, 0.3292, 0.1121], ["Mo", 0.328, 0.994, 0.0558], ["S", 0.995, 0.6615, 0.9998], ["S", 0.9968, 0.6612, 0.1109], ["Mo", 0.1618, 0.1615, 0.0561], ["S", 0.8259, 0.8272, 0.0016], ["S", 0.8288, 0.8279, 0.1122], ["Mo", 0.3281, 0.4938, 0.0559], ["S", 0.9945, 0.1605, 0.0005], ["S", 0.9964, 0.1628, 0.1122], ["Mo", 0.4953, 0.8276, 0.0565], ["S", 0.1625, 0.4941, 0.9999], ["S", 0.1626, 0.495, 0.1116], ["Mo", 0.4933, 0.3268, 0.0558], ["S", 0.1613, 0.9949, 0.0003], ["S", 0.162, 0.9949, 0.1118], ["Mo", 0.6599, 0.6602, 0.0567], ["S", 0.3275, 0.3275, 1.0], ["S", 0.3276, 0.3278, 0.1118], ["Mo", 0.8286, 0.9955, 0.0568], ["S", 0.4951, 0.661, 0.0006], ["S", 0.4936, 0.6604, 0.1124], ["Mo", 0.662, 0.1613, 0.0564], ["S", 0.3299, 0.8281, 1.0], ["S", 0.3271, 0.8273, 0.1116], ["Mo", 0.8288, 0.4943, 0.0557], ["S", 0.4953, 0.1608, 0.0001], ["S", 0.4936, 0.1606, 0.1116], ["Mo", 0.9954, 0.8278, 0.056], ["S", 0.6611, 0.4948, 0.0004], ["S", 0.6611, 0.4932, 0.1115], ["Mo", 0.9957, 0.3282, 0.056], ["S", 0.6627, 0.995, 0.0011], ["S", 0.6623, 0.9955, 0.1124], ["O", 0.8053, 0.9834, 0.5916], ["O", 0.2507, 0.9244, 0.6056], ["O", 0.0896, 0.3422, 0.8951], ["P", 0.5173, 0.0274, 0.2427], ["O", 0.5708, 0.7216, 0.7648], ["O", 0.0146, 0.0837, 0.3159], ["O", 0.5, 0.922, 0.2067], ["O", 0.693, 0.5761, 0.4485], ["O", 0.9941, 0.2823, 0.3468], ["O", 0.6343, 0.6844, 0.8498], ["O", 0.7471, 0.5082, 0.5266], ["O", 0.7863, 0.0368, 0.3435], ["P", 0.7455, 0.2159, 0.8585], ["O", 0.4402, 0.8457, 0.7358], ["O", 0.3487, 0.0293, 0.8121], ["O", 0.1587, 0.0541, 0.6555], ["La", 0.5246, 0.104, 0.751], ["O", 0.6647, 0.2445, 0.8217], ["O", 0.6698, 0.2053, 0.524], ["O", 0.2108, 0.5156, 0.3722], ["O", 0.4714, 0.4728, 0.7966], ["La", 0.2729, 0.8956, 0.349], ["P", 0.0274, 0.3499, 0.515], ["P", 0.9922, 0.4732, 0.7063], ["O", 0.1539, 0.449, 0.2828], ["O", 0.9442, 0.6552, 0.4692], ["P", 0.0994, 0.7893, 0.4671], ["P", 0.6109, 0.2075, 0.3995], ["O", 0.5554, 0.3036, 0.2961], ["O", 0.692, 0.6586, 0.215], ["P", 0.4795, 0.312, 0.6516], ["O", 0.5839, 0.1824, 0.2201], ["O", 0.97, 0.0921, 0.4072], ["O", 0.5498, 0.8304, 0.9035], ["P", 0.1852, 0.1646, 0.3071], ["O", 0.0394, 0.8801, 0.7197], ["O", 0.3837, 0.622, 0.6991], ["La", 0.3061, 0.779, 0.6549], ["La", 0.9678, 0.0175, 0.5167], ["O", 0.0806, 0.1171, 0.8816], ["P", 0.7552, 0.013, 0.7932], ["O", 0.2101, 0.1855, 0.2549], ["O", 0.7297, 0.0784, 0.7496], ["O", 0.7051, 0.136, 0.6249], ["O", 0.3447, 0.6273, 0.2323], ["P", 0.1558, 0.4043, 0.3371], ["O", 0.3837, 0.3637, 0.6686], ["O", 0.554, 0.872, 0.6251], ["P", 0.1791, 0.0091, 0.7089], ["O", 0.6834, 0.1923, 0.3517], ["O", 0.0095, 0.922, 0.8167], ["O", 0.4453, 0.3063, 0.2144], ["O", 0.9168, 0.4645, 0.7539], ["O", 0.1801, 0.7612, 0.5095], ["O", 0.2648, 0.6731, 0.5769], ["P", 0.2377, 0.0538, 0.6079], ["O", 0.0963, 0.2702, 0.4987], ["P", 0.69, 0.9979, 0.6129], ["O", 0.5447, 0.4774, 0.3737], ["P", 0.5322, 0.9345, 0.8756], ["P", 0.5633, 0.3055, 0.2441], ["O", 0.5237, 0.9263, 0.3526], ["O", 0.8157, 0.7651, 0.5096], ["P", 0.9466, 0.1226, 0.3584], ["O", 0.1667, 0.7825, 0.4216], ["O", 0.2189, 0.1362, 0.7395], ["O", 0.4007, 0.004, 0.2753], ["O", 0.2325, 0.7103, 0.2938], ["O", 0.1192, 0.2743, 0.8087], ["P", 0.6724, 0.5066, 0.398], ["O", 0.9339, 0.8683, 0.9033], ["O", 0.7855, 0.622, 0.2891], ["La", 0.9735, 0.6925, 0.7696], ["O", 0.3903, 0.1844, 0.613], ["O", 0.6873, 0.3684, 0.409], ["O", 0.0052, 0.5938, 0.5697], ["P", 0.141, 0.6347, 0.5456], ["P", 0.1492, 0.277, 0.8605], ["O", 0.7344, 0.6299, 0.7808], ["P", 0.9054, 0.6264, 0.3259], ["O", 0.8529, 0.3277, 0.8894], ["O", 0.7775, 0.0577, 0.4946], ["La", 0.2584, 0.3763, 0.735], ["O", 0.6545, 0.0564, 0.2765], ["O", 0.8999, 0.3186, 0.4776], ["O", 0.5237, 0.2485, 0.6921], ["O", 0.4578, 0.1263, 0.3982], ["O", 0.3742, 0.9042, 0.8835], ["P", 0.8, 0.6288, 0.4936], ["O", 0.3076, 0.3428, 0.8729], ["O", 0.0235, 0.7744, 0.3277], ["P", 0.0496, 0.9671, 0.8665], ["P", 0.7525, 0.1778, 0.488], ["O", 0.1869, 0.9653, 0.8836], ["O", 0.6034, 0.4129, 0.6221], ["O", 0.2308, 0.3136, 0.3333], ["La", 0.7844, 0.3795, 0.5914], ["O", 0.9278, 0.6633, 0.2123], ["O", 0.9254, 0.5067, 0.3161], ["O", 0.6285, 0.0914, 0.8945], ["O", 0.0998, 0.5712, 0.2185], ["O", 0.8884, 0.4259, 0.665], ["O", 0.9629, 0.3157, 0.5638], ["O", 0.6793, 0.1521, 0.4362], ["O", 0.3139, 0.6095, 0.7844], ["O", 0.8194, 0.1347, 0.836], ["O", 0.1587, 0.0745, 0.5681], ["O", 0.5601, 0.9394, 0.8216], ["O", 0.072, 0.3928, 0.7071], ["P", 0.6507, 0.044, 0.3319], ["O", 0.8188, 0.6076, 0.3749], ["P", 0.4182, 0.7002, 0.7472], ["O", 0.7038, 0.4367, 0.2229], ["P", 0.2679, 0.9137, 0.8466], ["O", 0.1257, 0.5143, 0.5083], ["P", 0.7869, 0.6003, 0.2338], ["P", 0.5995, 0.6182, 0.7974], ["O", 0.0977, 0.6363, 0.7007], ["O", 0.1621, 0.7719, 0.829], ["O", 0.2379, 0.0893, 0.3367], ["O", 0.2947, 0.9692, 0.7059], ["P", 0.2077, 0.6004, 0.2585], ["O", 0.0953, 0.9202, 0.4766], ["H", 0.7324, 0.7205, 0.1875], ["H", 0.4036, 0.7269, 0.2231], ["H", 0.0315, 0.6068, 0.2212], ["H", 0.3486, 0.2579, 0.2313], ["H", 0.373, 0.3922, 0.8454], ["H", 0.8417, 0.8144, 0.8883], ["H", 0.5768, 0.7186, 0.8658], ["H", 0.9921, 0.3345, 0.8904]]}, "structure_after_r2scan": {"lattice_angstrom": [[11.0, 0.0, 0.0], [-5.5, 9.526, 0.0], [0.0, 0.0, 27.856]], "sites_fractional": [["Mo", 0.1378, 0.6576, 0.0553], ["S", 0.8032, 0.3235, 0.9998], ["S", 0.8048, 0.3252, 0.1116], ["Mo", 0.3044, 0.9904, 0.0558], ["S", 0.9711, 0.6574, 0.999], ["S", 0.9715, 0.6576, 0.1103], ["Mo", 0.137, 0.1575, 0.0555], ["S", 0.8022, 0.8233, 0.0002], ["S", 0.8047, 0.8248, 0.111], ["Mo", 0.304, 0.4906, 0.0557], ["S", 0.9704, 0.1576, 0.9995], ["S", 0.9708, 0.1582, 0.1114], ["Mo", 0.4713, 0.8245, 0.0562], ["S", 0.1377, 0.4911, 0.9996], ["S", 0.1373, 0.4908, 0.1112], ["Mo", 0.4699, 0.3235, 0.0552], ["S", 0.1384, 0.9912, 0.0001], ["S", 0.137, 0.9905, 0.1114], ["Mo", 0.636, 0.6564, 0.0557], ["S", 0.3035, 0.3241, 0.9995], ["S", 0.3036, 0.3235, 0.1113], ["Mo", 0.8039, 0.9915, 0.0555], ["S", 0.4703, 0.6576, 0.0001], ["S", 0.4705, 0.6568, 0.1121], ["Mo", 0.6373, 0.1577, 0.0559], ["S", 0.3053, 0.8245, 0.9999], ["S", 0.3038, 0.8234, 0.1119], ["Mo", 0.8042, 0.4908, 0.0551], ["S", 0.4705, 0.1566, 0.9995], ["S", 0.47, 0.1577, 0.1113], ["Mo", 0.971, 0.8241, 0.0552], ["S", 0.6367, 0.4906, 0.9993], ["S", 0.6366, 0.4895, 0.1108], ["Mo", 0.9707, 0.3247, 0.0553], ["S", 0.6368, 0.9912, 0.0005], ["S", 0.6384, 0.9918, 0.1118], ["O", 0.8101, 0.9983, 0.5884], ["O", 0.2644, 0.9341, 0.6039], ["O", 0.115, 0.3473, 0.8956], ["P", 0.5273, 0.0262, 0.2458], ["O", 0.5816, 0.7262, 0.7624], ["O", 0.0118, 0.088, 0.3146], ["O", 0.5192, 0.919, 0.2119], ["O", 0.6975, 0.5886, 0.447], ["O", 0.9992, 0.2832, 0.3522], ["O", 0.6431, 0.681, 0.8467], ["O", 0.7414, 0.4961, 0.5225], ["O", 0.789, 0.0396, 0.3494], ["P", 0.7615, 0.2164, 0.8574], ["O", 0.4492, 0.8504, 0.736], ["O", 0.3737, 0.0348, 0.8113], ["O", 0.1748, 0.0647, 0.6541], ["La", 0.5384, 0.1081, 0.7465], ["O", 0.6813, 0.2412, 0.8194], ["O", 0.6717, 0.1714, 0.5358], ["O", 0.2214, 0.5158, 0.3749], ["O", 0.4816, 0.4747, 0.7921], ["La", 0.2717, 0.8962, 0.3489], ["P", 0.0221, 0.3499, 0.5145], ["P", 0.0002, 0.4817, 0.7063], ["O", 0.1517, 0.4465, 0.2859], ["O", 0.9432, 0.6486, 0.4681], ["P", 0.0976, 0.7829, 0.4646], ["P", 0.6011, 0.208, 0.4043], ["O", 0.56, 0.2968, 0.2964], ["O", 0.6908, 0.6458, 0.2103], ["P", 0.4852, 0.3175, 0.6486], ["O", 0.588, 0.1771, 0.2203], ["O", 0.9831, 0.0843, 0.4076], ["O", 0.5715, 0.8339, 0.9051], ["P", 0.1822, 0.1646, 0.3059], ["O", 0.051, 0.8916, 0.7181], ["O", 0.3916, 0.6275, 0.6974], ["La", 0.3144, 0.7829, 0.6522], ["La", 0.9744, 0.018, 0.5103], ["O", 0.1088, 0.1236, 0.8833], ["P", 0.7569, 0.0052, 0.7955], ["O", 0.2072, 0.1883, 0.2536], ["O", 0.7381, 0.0698, 0.7505], ["O", 0.7295, 0.1497, 0.6354], ["O", 0.3473, 0.6235, 0.2359], ["P", 0.1599, 0.4039, 0.3401], ["O", 0.3895, 0.3684, 0.6664], ["O", 0.5605, 0.8908, 0.6231], ["P", 0.1933, 0.0173, 0.7072], ["O", 0.6899, 0.1961, 0.3604], ["O", 0.0275, 0.9281, 0.8184], ["O", 0.4433, 0.2952, 0.2151], ["O", 0.9257, 0.47, 0.7544], ["O", 0.1793, 0.7627, 0.5086], ["O", 0.2595, 0.6677, 0.5756], ["P", 0.2474, 0.0611, 0.6051], ["O", 0.0882, 0.2712, 0.4949], ["P", 0.7012, 0.0149, 0.6136], ["O", 0.5472, 0.4824, 0.3723], ["P", 0.5519, 0.9345, 0.8764], ["P", 0.5636, 0.298, 0.2443], ["O", 0.5252, 0.9308, 0.3565], ["O", 0.8227, 0.7608, 0.5125], ["P", 0.9518, 0.122, 0.361], ["O", 0.1644, 0.7704, 0.4198], ["O", 0.2373, 0.1439, 0.7386], ["O", 0.4038, 0.9993, 0.2752], ["O", 0.2331, 0.7078, 0.2961], ["O", 0.1373, 0.2749, 0.8094], ["P", 0.6716, 0.5088, 0.3982], ["O", 0.9632, 0.8754, 0.9065], ["O", 0.7824, 0.6194, 0.2883], ["La", 0.9871, 0.7055, 0.7686], ["O", 0.3997, 0.1961, 0.6083], ["O", 0.6769, 0.3685, 0.4141], ["O", 0.0021, 0.5965, 0.5682], ["P", 0.1374, 0.6343, 0.5439], ["P", 0.1735, 0.2808, 0.8606], ["O", 0.745, 0.6331, 0.7765], ["P", 0.9044, 0.6235, 0.3249], ["O", 0.8688, 0.328, 0.8881], ["O", 0.7796, 0.0502, 0.487], ["La", 0.2645, 0.3789, 0.7334], ["O", 0.6623, 0.0682, 0.2825], ["O", 0.883, 0.3133, 0.4818], ["O", 0.5277, 0.2498, 0.6884], ["O", 0.45, 0.1296, 0.3959], ["O", 0.3927, 0.8989, 0.8807], ["P", 0.8003, 0.6251, 0.4931], ["O", 0.3328, 0.3493, 0.8713], ["O", 0.0209, 0.7719, 0.3273], ["P", 0.074, 0.9727, 0.868], ["P", 0.7442, 0.1638, 0.4917], ["O", 0.212, 0.9692, 0.8827], ["O", 0.6138, 0.4234, 0.6221], ["O", 0.2323, 0.3116, 0.3337], ["La", 0.7896, 0.3811, 0.59], ["O", 0.93, 0.6581, 0.2139], ["O", 0.9255, 0.5058, 0.3123], ["O", 0.6427, 0.093, 0.8933], ["O", 0.1053, 0.5704, 0.2198], ["O", 0.8941, 0.4389, 0.6658], ["O", 0.9723, 0.3216, 0.5654], ["O", 0.647, 0.1477, 0.4465], ["O", 0.3255, 0.6129, 0.7834], ["O", 0.8334, 0.1303, 0.8361], ["O", 0.1627, 0.0757, 0.566], ["O", 0.5846, 0.9378, 0.8217], ["O", 0.0747, 0.3964, 0.7057], ["P", 0.6547, 0.0499, 0.338], ["O", 0.8192, 0.5982, 0.3742], ["P", 0.4277, 0.7043, 0.7457], ["O", 0.7018, 0.4316, 0.2222], ["P", 0.2892, 0.9168, 0.8446], ["O", 0.1164, 0.5142, 0.5057], ["P", 0.7866, 0.5932, 0.2335], ["P", 0.6098, 0.62, 0.7936], ["O", 0.1082, 0.6434, 0.7014], ["O", 0.1809, 0.7777, 0.826], ["O", 0.2325, 0.0848, 0.3338], ["O", 0.3051, 0.9721, 0.7044], ["P", 0.2091, 0.5975, 0.2612], ["O", 0.0936, 0.9152, 0.4714], ["H", 0.7336, 0.7474, 0.2113], ["H", 0.4077, 0.7236, 0.2275], ["H", 0.0343, 0.6026, 0.2229], ["H", 0.3453, 0.2517, 0.2322], ["H", 0.3944, 0.3976, 0.8427], ["H", 0.8693, 0.8236, 0.8929], ["H", 0.5794, 0.7056, 0.863], ["H", 0.019, 0.3367, 0.8898]]}, "definitions": "The barrier for holes is the channel's valence edge less the insulator's, and that for electrons is the insulator's conduction edge less the channel's. By our own rule, the glass's valence edge passes over one filled level for every 20 anions, which in oxides usually puts it 0.2 to 0.7 eV under the highest, and with nitrogen can put it further. Its conduction edge passes over up to as many empty levels that are spread over fewer than ten atoms.", "run_times": ["r²SCAN and HSE06 on the channel in our DFT code, 2 runs (3 to 12 atoms): 8 to 30 s each on 16 vCPUs (AMD EPYC, Intel Xeon).", "melt, quench and vibrations of the glass with PET-MAD, 6 runs (99 atoms): 812 to 2,364 s each on 4 vCPUs (AMD EPYC, Intel Xeon).", "r²SCAN relaxation of the glass in our DFT code, 6 runs (99 atoms): 220 to 445 s each on 16 vCPUs (AMD EPYC).", "levels of the glass in our DFT code, once with HSE06 and twice with dielectric-dependent PBE0, 6 runs (99 atoms): 234 to 857 s each on 16 vCPUs (AMD EPYC, Intel Xeon).", "melt and quench of the film with PET-MAD, 16 runs (131 atoms): 2,027 to 2,880 s each on 4 vCPUs (AMD EPYC).", "relaxation of the sheet on the film with PET-MAD and D3, 16 runs (167 atoms): 329 to 934 s each on 4 vCPUs (AMD EPYC).", "r²SCAN+rVV10 relaxation of the stack in our DFT code, 16 runs (167 atoms): 73 to 300 s each on 16 vCPUs (AMD EPYC, Intel Xeon)."]}